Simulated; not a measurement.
{"step": "COH* → OH* + C*", "face": "Mo(321)", "about": "Part of a network of reactions for the thermal atomic layer deposition of Mo on itself. The slab was cut from the crystal at rev-vdW-DF2's lattice (a = 3.149 Å), and is 8.2 Å thick, with its lowest 45% of atoms held. It has narrow (110) terraces, between close-packed steps. In rev-vdW-DF2's tests of this slab with Cl, CO and an adatom, a finer k-mesh than the energies' moved an energy of adsorption by up to 0.02 eV (0.9%), a wider cell (where the site was the same) by 0.010 eV (0.5%), and more held layers by 0.007 eV (0.4%), where the percentages are of those energies' mean size.", "method": "Plane-wave PAW DFT in our DFT code. rev-vdW-DF2 made the structures and vibrations, from starts that learned potentials proposed, and r²SCAN+rVV10, optB88-vdW and RPBE are single points on those structures. optB88-vdW is close kin to rev-vdW-DF2, so their agreement shows little, and RPBE has no dispersion, so it binds large fragments too weakly. A star marks what is adsorbed. Each fragment is alone in its cell on a clean face, where a film that grows is crowded and rough. Energies are electronic, with no zero-point energy unless they say so. The slab is Mo66, with its lowest 30 atoms held, in a cell of 1.11 nm² by 25 Å, with a dipole correction. Its k-mesh is 2×2 shifted for structures and 3×3 for energies, which are extrapolated from a Gaussian smearing of 0.2 eV. Each energy had a search for lower electronic states. rev-vdW-DF2's also tested for a magnet, and the other methods have spin only where it found one. Wavenumbers are with the slab held still, so by the reduced mass the stretch of a bond to one of its atoms is too low, by up to about half where that atom is much the lighter. Reactants and products are each at their lowest found, and apart, from runs that aren't among those timed here. Atoms count as bonded within 1.22 times the sum of their covalent radii plus 0.1 Å, and hollows of different stacking aren't told apart.", "search": "The learned potential PET-MAD began 18 scans and 40 guesses with the bonds half made, and refined the lowest, which it also tried at 24 other places. Another learned potential climbed from 32 copies of the lowest tops. DFT tried 1 of the lowest paths, and a lower one may exist. Moves between sites and conformers are taken to be faster than the step. One calculator jumped between all these structures, which is the likely cause of any warning on its trajectory's energy.", "known_errors": ["Against 15 barriers of small molecules on Ru, Rh, Ir and NiAl, derived from measurements (three are those of functionals that match molecular beams, one of them RPBE), the mean absolute error was 0.41 eV (46% of the mean size) in rev-vdW-DF2, 0.50 (55%) in r²SCAN+rVV10, 0.35 (39%) in optB88-vdW and 0.16 (18%) in RPBE. On average rev-vdW-DF2 put the 7 from the gas 0.56 eV (77%) too low, the 5 splittings on the surface 0.29 eV (31%) too low and the 3 recombinations 0.28 eV (22%) too high. In rev-vdW-DF2, 29 differences between them of over 0.2 eV (0.87 on average) were 58% off, and 86% had the right sign. So rev-vdW-DF2 missed our pass mark (0.2 eV and 25%, with differences under 50% off and 85% right in sign). RPBE met it. Trends between faces are barely tested. No measured case had a halogen, a precursor or a large ligand, or was on Mo or a silicide.", "A random 162 steps were searched again on PET-MAD alone, about three times as hard and from another seed. In rev-vdW-DF2 its top was over 0.1 eV lower (about 14% of a typical barrier) in 24, and that much higher in 11. Only 10 of the lower ones were converged saddles that lead to the products, and those were at most 0.5 eV lower.", "As a test of the program alone, VASP made r²SCAN+rVV10 single points on the same structures for 1099 steps of smaller fragments without spin. Its barriers differed from our DFT code's by a mean 0.004 eV (0.6% of their mean size), and by at most 0.03."], "outcome": "The top is a saddle that was converged on DFT's forces, with a negative curvature along its mode. DFT relaxations from its two sides gave the structures before and after it. Those could stop at 0.05 eV/Å, so either may be a shelf and no true minimum.", "top_above_the_reactants_eV": {"rev-vdW-DF2": 0.31, "r²SCAN+rVV10": 0.34, "optB88-vdW": 0.28, "RPBE": 0.27, "range": "0.07 eV, 23% of their mean size (0.06 eV without RPBE)"}, "reaction_energy_eV": {"rev-vdW-DF2": -1.76, "r²SCAN+rVV10": -1.92, "optB88-vdW": -1.81, "RPBE": -1.79, "range": "0.16 eV, 9% of their mean size (0.16 eV without RPBE)", "signs": "agree"}, "rates": {"about": "By transition-state theory, at kT/h over the highest in free energy of the top and the two sides, with no tunnelling, diffusion or count of equivalent paths. Where two fragments meet, a constant is per site, and is to be multiplied by both coverages. The adsorbate's atoms vibrate harmonically on a rigid slab, with imaginary modes and those under 50 cm⁻¹ raised to that, which understates the entropy of what is loosely bound.", "°C": [200, 300, 400], "forward": {"rev-vdW-DF2_zero_point_change_to_the_top_eV": -0.06, "rev-vdW-DF2_prefactor_over_the_top_at_300_°C_per_s": "8.0e+12", "log10_rate_constant_per_s": {"rev-vdW-DF2": [10.2, 10.7, 11.1], "r²SCAN+rVV10": [9.8, 10.4, 10.8], "optB88-vdW": [10.5, 11.0, 11.3], "RPBE": [10.5, 11.0, 11.3], "range": [0.7, 0.6, 0.5], "range_without_RPBE": [0.7, 0.6, 0.5]}}, "backward": {"rev-vdW-DF2_zero_point_change_to_the_top_eV": -0.02, "rev-vdW-DF2_prefactor_over_the_top_at_300_°C_per_s": "7.0e+12", "log10_rate_constant_per_s": {"rev-vdW-DF2": [-8.9, -5.1, -2.4], "r²SCAN+rVV10": [-11.0, -6.8, -3.8], "optB88-vdW": [-9.2, -5.3, -2.6], "RPBE": [-8.9, -5.1, -2.4], "range": [2.1, 1.7, 1.4], "range_without_RPBE": [2.1, 1.7, 1.4]}}}, "in_rev-vdW-DF2": {"apart": {"COH*": "C to 4 Mo; O to 1 Mo", "C*": "C to 4 Mo", "OH*": "O to 2 Mo"}, "along_the_path": {"before": {"eV_against_the_top_on_the_structures_mesh": -0.32, "parting_C1–O2_Å": 1.45, "bonded": "C to 4 Mo; O to 1 Mo"}, "top": {"eV_against_the_top_on_the_structures_mesh": 0.0, "parting_C1–O2_Å": 1.87, "bonded": "C to 4 Mo; O to 1 Mo"}, "after": {"eV_against_the_top_on_the_structures_mesh": -1.99, "parting_C1–O2_Å": 2.92, "bonded": "C to 4 Mo; O to 2 Mo"}}, "at_the_top": {"bonds_to_the_slab_Å": {"C1–Mo(s)": [2.06, 2.08, 2.19, 2.31], "O2–Mo(s)": [2.11]}, "own_bonds_Å": {"O2–H3": 0.98}, "bader_charge_e": -1.33, "bader_charges_e": {"C1": -0.88, "O2": -1.0, "H3": 0.55}, "work_function_eV": {"clean": 4.45, "with_it": 4.38}, "d_band_centre_of_the_bonded_atoms_when_clean_eV": -0.2, "largest_move_of_a_slab_atom_Å": 0.2, "wavenumbers_cm-1": "343i 108 347 383 444 472 597 678 3577", "structure_Å": "C1 0.00 0.00 0.03; O2 -0.70 -0.64 1.64; H3 0.07 -0.88 2.19; Mo(s) -1.26 0.58 -1.48; Mo(s) 0.82 -1.38 -1.46; Mo(s) 1.65 1.07 -0.66; Mo(s) -1.12 -2.02 0.10"}}, "run_times": ["a search for a fragment's poses with the learned potential PET-MAD (69 atoms): 151 s on 16 vCPUs (Intel Xeon).", "a search for a step's saddles with the learned potential PET-MAD (69 atoms): 570 s on 16 vCPUs (AMD EPYC).", "rev-vdW-DF2 search for a saddle and its ends in our DFT code, with the learned potential PET-MAD choosing the steps (69 atoms): 473 s on 16 vCPUs (AMD EPYC).", "rev-vdW-DF2 relaxation of a slab in our DFT code (66 atoms): 29 s on 16 vCPUs (AMD EPYC).", "rev-vdW-DF2 single point on a slab in our DFT code, with a search for lower electronic states, 3 runs (66 to 69 atoms): 16 to 311 s each on 16 vCPUs (AMD EPYC).", "r²SCAN+rVV10 single point on a slab in our DFT code, with a search for lower electronic states, 2 runs (66 to 69 atoms): 117 to 425 s each on 16 vCPUs (AMD EPYC, Intel Xeon).", "optB88-vdW single point on a slab in our DFT code, with a search for lower electronic states, 2 runs (66 to 69 atoms): 36 to 144 s each on 16 vCPUs (AMD EPYC, Intel Xeon).", "RPBE single point on a slab in our DFT code, with a search for lower electronic states, 2 runs (66 to 69 atoms): 34 to 54 s each on 16 vCPUs (AMD EPYC).", "searches for saddles and their ends with a learned potential, and not DFT (69 atoms): 23 s on one shared H100.", "rev-vdW-DF2 force constants of an adsorbate by finite differences in our DFT code (69 atoms): 242 s on 16 vCPUs (AMD EPYC)."]}